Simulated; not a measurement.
{"formula": "Ra2ReF8", "space_group": "C2/m", "property": "refractive index and optical absorption", "method": {"name": "r²SCAN by independent particles, moved to HSE06's gap, without excitons, local fields, phonons or spin–orbit coupling", "program": "dft", "known_error": "We have no test on magnets, and in our tests on 54 other crystals with direct gaps over 1.2 eV, it missed the refractive index measured below the gap by 3% on average."}, "notes": ["In a magnet one shift for all transitions is crude, and those within an ion's own shell, which colour many such crystals, are missing. If p, d or f levels of Re form a band edge, spin–orbit coupling mixes them, which can brighten a weak or forbidden transition, though not one that parity forbids, and can shrink the spread between polarisations.", "Spin–orbit coupling, which is left out, may change the gap and this spectrum.", "The onsets share the error of HSE06's gap. In our one test on a magnet of a 4d or 5d metal HSE06's gap was about 2 eV wider than the measured one, and in 44 magnetic insulators of 3d metals it missed by 0.7 eV on average.", "The remaining notes are on the crystal's structure and ground state.", "Nearly all the compounds of Ra from which the hull is built are copies of like elements' compounds, so a missing competing phase is likelier than usual.", "With spin–orbit coupling a gap in r²SCAN is usually too narrow, so it needn't be nearer the real one than the gap without.", "The magnetic orders were compared without spin–orbit coupling, which is strong on Re, and can change which is lowest.", "r²SCAN can choose the wrong magnetic order, or give one to a crystal that really has none."], "caution": "Some of these results are doubtful; see the notes after them.", "structure": {"cell": {"a": 11.026, "b": 8.179, "c": 5.057, "beta": 109.12}, "sites": [["Ra", "4i", 0.3344, 0, 0.6408], ["Re", "2a", 0, 0, 0], ["F", "4i", 0.1106, 0, 0.7694], ["F", "4i", 0.4124, 0, 0.1945], ["F", "8j", 0.1156, 0.1663, 0.2363]], "relaxed_in": "r²SCAN", "starting_structure": "a guess, made by putting other elements into another crystal's structure, with its cell estimated from like compounds, by learned potentials and a fit to DFT's volumes"}, "values": {"refractive_index_at_long_wavelengths": 1.52, "electronic_permittivity": 2.31, "refractive_index_at_589_nm": 1.53, "refractive_index_at_589_nm_by_polarisation": {"along b": 1.51, "perpendicular to the ab plane": 1.53, "along a": 1.54}, "birefringence_at_long_wavelengths": 0.028, "birefringence_at_589_nm": 0.029, "abbe_number": 75, "onset_of_direct_absorption_at_1_per_μm_eV": 6.63, "onset_above_band_gap_eV": 2.61, "onset_of_direct_absorption_at_10_per_μm_eV": 7.94, "direct_absorption_at_589_nm_per_μm": 0, "efficiency_of_an_ideal_solar_cell_0.5_μm_thick_by_direct_absorption_percent": 0.0}, "ground_state": {"method": "r²SCAN", "program": "dft", "energy_above_hull_meV_per_atom": 53, "magnetic_order": "ferromagnetic", "kind_of_order_is_decided_in_this_method": false}, "notes_on_the_results": {"notes": ["Every transition is moved up by 1.30 eV, which makes the least direct gap 5.11 eV, as in HSE06. The band gap in HSE06 is 4.02 eV, and without a phonon or the flip of a spin nothing is absorbed between the two.", "The transition across r²SCAN's least direct gap, at Γ, is forbidden or nearly so: its Kane energy 2|p|²/m is under 0.01 eV. No transition at that point up to 3.0 eV higher has a mean Kane energy of 1 eV.", "Direct absorption that is under 1 per μm, but can still matter in a thick piece, begins at the least direct gap of 5.11 eV.", "Some polarisation reaches 1 per μm at 5.70 eV, but from 5.77 to 6.39 eV none does, and only at 6.90 eV do they all. The first polarisation lies at 53° from a and the last along b, 90° apart. In between, the strongest absorption falls back to 0.16 per μm, at 6.16 eV.", "Up to 12 eV, the mean ε₂, smoothed by 0.1 eV, has peaks of 2.3 at 8.7 eV and 3.3 at 11.7 eV.", "A weaker band lies below the main absorption, and the onset at 1 per μm may be either's.", "The remaining notes are on the crystal's structure and ground state.", "The crystal's relaxation moved far from the starting structure.", "The magnetic order is undecided, since the lowest states are too close to rank with confidence.", "Without a U, the gap in r²SCAN of a compound with moments on an open d shell can be several times too narrow."]}, "run_times": {"this_property": ["HSE06 single point with band energies (11 atoms, 36 k-points, bands at 4 k-points, spin-polarised): 16 s on 16 vCPUs (AMD EPYC).", "r²SCAN single point with independent-particle optics, 2 runs (11 atoms, 224 k-points, spin-polarised): 43 s (1 k-point for the optics, 38 empty bands) and 8.2 min (58 empty bands, k·p interpolation between the k-points) on 16 vCPUs (Intel Xeon).", "Together these used 2.5 vCPU-hours."]}}